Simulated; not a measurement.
{"formula": "CrTa3Se8", "space_group": "P-6m2", "property": "magnetic ground state among collinear orders", "method": {"name": "r²SCAN+rVV10", "program": "dft", "known_error": "On metals of V to Ni other than oxides and halides in our tests, it told rightly whether a magnet has a net moment or is an antiferromagnet in 82 of 96, made strong magnets' net moments 14% too large on average, and gave moments to 13 of 22 that have no magnetic order. Its competing phases and elements may have used any of our builds. Put on one zero, their energies agreed within 0.13 meV per atom in nine of ten, but about one magnetic run in fifty ended in another state."}, "notes": ["The moments are spins alone, and a site's is that within a sphere whose radius is about 0.4 of its atom's shortest bond.", "A label such as Ta1 counts that element's sites, in the structure's order.", "Moments that are too large can reverse the polarisation's sign, as they do in iron.", "In our tests, without rVV10, r²SCAN made most magnetic metals' net moments too large, a few by over half. A weak moment can be several times too large, and even a large one may not be real.", "Without a U, r²SCAN+rVV10 can turn an insulating sulfide or selenide with moments into a metal, as r²SCAN did GaV₄S₈ in our tests, though most such metals had no gap in HSE06 either."], "caution": "Some of these results are doubtful; see the notes after them.", "values": {"magnetic_order": "ferrimagnetic", "kind_of_order_is_decided_in_this_method": false, "net_moment_μB_per_formula_unit": 0.79, "magnetisation_T": 0.035, "site_moments_μB": {"Cr": [2.33, -2.33], "Ta1": 0.4, "Ta2": [0.1, -0.1], "Se2": [0.09, -0.09]}, "spin_polarisation_at_fermi_level_percent": -10, "list_of_orders": [{"order": "parallel spins (0.4 μB on Ta)", "energy_meV_per_magnetic_atom": 0}, {"order": "spins opposed in none of the Cr–Cr pairs at 3.45 Å, none at 5.97 Å, none of the Cr–Ta2 pairs at 6.23 Å and half of the Ta1–Ta2 pairs at 6.81 Å (0.4 μB on Ta)", "energy_meV_per_magnetic_atom": 0.8}, {"order": "the ground state's order (spins opposed in 2/3 of the Cr–Cr pairs at 3.45 Å and 2/3 at 5.97 Å)", "energy_meV_per_magnetic_atom": 2.2}, {"order": "Cr opposed to Ta (spins opposed in none of the Cr–Cr pairs at 3.45 Å, none at 5.97 Å, all of the Cr–Ta2 pairs at 6.23 Å and none of the Ta1–Ta2 pairs at 6.81 Å) (0.4 μB on Ta)", "energy_meV_per_magnetic_atom": 7.7}]}, "structure": {"cell": {"a": 3.433, "c": 25.543}, "sites": [["Cr", "1a", 0, 0, 0], ["Ta", "1d", "1/3", "2/3", 0.5], ["Ta", "2g", 0, 0, 0.245], ["Se", "2g", 0, 0, 0.4345], ["Se", "2h", "1/3", "2/3", 0.0597], ["Se", "2i", "2/3", "1/3", 0.1799], ["Se", "2i", "2/3", "1/3", 0.3108]], "relaxed_in": "r²SCAN+rVV10", "starting_structure": "a calculated one, made by putting other elements into a structure from the Materials Project or the Crystallography Open Database and relaxing it with the learned potential PET-OMat"}, "ground_state": {"method": "r²SCAN+rVV10", "program": "dft", "energy_above_hull_meV_per_atom": 62}, "notes_on_the_results": {"notes": ["By their coarse meshes of k-points, the list's energies can be several meV off.", "The polarisation is averaged over about 0.1 eV, and is negative since it favours the minority spin.", "The magnetic order is undecided, since the lowest states are too close to rank with confidence. One of them has a net moment of 4.4 μB per formula unit, and the values are for another. Spins are opposed in 2/3 of the Cr–Cr pairs at 3.43 Å and in none of the Ta1–Ta1 pairs at 3.43 Å.", "This is the lowest state found from 17 collinear starts. The list's distances and energies, per magnetic atom, are from rougher runs with fewer k-points, on the structure relaxed from parallel spins. With the two compared states relaxed and with the full k-points, this state lies 1.8 meV per magnetic atom below parallel spins. The list leaves out further states, from +6.4 up. The atoms that count as magnetic here are all of the Cr and 1/3 of the Ta.", "In its magnetic order, a distortion shifts atoms by up to 0.01 Å, which is averaged out in the structure that is given.", "Its bands and formation energy have no values with spin–orbit coupling, since the further runs for that didn't find the crystal's magnetic state again.", "The sizes of their spin moments in μB with the coupling, and in brackets without it, are: Cr 2.33 (2.33), Ta 0.00 (0.37), net 0.00 (0.76) per formula unit."]}}